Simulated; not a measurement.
{"formula": "Ag3Sn", "space_group": "I4/mmm", "property": "phonon-limited electrical resistivity", "method": {"name": "Harmonic phonons and their coupling to the electrons by linear response in r²SCAN, without spin–orbit coupling, and then the Boltzmann equation, whose result our own script scales to the converged plasma energy", "program": "dft", "known_error": "In our tests it gave 0.35 to 1.6 times the measured resistivities of 37 compounds, and typically 0.85 times."}, "notes": ["The mesh of phonons stands for a supercell 12 Å wide. The electrons' smearing of 0.4 eV, with which the phonons were calculated, can hide a weak charge-density wave. For the sums over the Fermi surface, the phonons and their coupling were interpolated onto a much denser mesh.", "The resistivity that is given without an axis is the inverse of the conductivity's mean over directions, the mean free path is a mean too, and the plasma energy a root mean square.", "In our tests on 20 superconductors, λ in r²SCAN was typically 1.5 times the value inferred from experiment.", "The remaining notes are on the crystal's structure and ground state.", "r²SCAN puts grey tin, the reference for Sn, about 0.1 eV per atom too far below white tin, the metal (against the real difference in Mehl et al., arXiv:2010.07168). So a metal's formation energy can be about 0.1 eV too high for each Sn atom, as our fit to measured intermetallics also finds, with a wide scatter. That changes its energy above the hull only where elemental Sn is a competing phase."], "caution": "Some of these results are doubtful; see the notes after them.", "structure": {"cell": {"a": 4.24, "c": 8.396}, "sites": [["Ag", "2a", 0, 0, 0], ["Ag", "4d", 0, 0.5, 0.25], ["Sn", "2b", 0, 0, 0.5]], "relaxed_in": "r²SCAN", "starting_structure": "a calculated one from the Alexandria database"}, "values": {"resistivity_300K_microohm_cm": 10, "resistivity_by_axis_300K_microohm_cm": {"a": 9.7, "c": 12}, "resistivity_rise_300K_percent_per_K": 0.34, "resistivity_77K_microohm_cm": 2.2, "resistivity_of_8nm_wire_along_best_of_three_axes_300K_microohm_cm": 22, "current_weighted_mean_free_path_300K_nm": 12, "drude_lifetime_300K_fs": 9.5, "electronic_thermal_conductivity_by_wiedemann_franz_300K_W_per_m_K": 71, "plasma_energy_eV": 7.1, "plasma_energy_by_axis_eV": {"a": 7.3, "c": 6.7}, "root_mean_square_fermi_speed_1e6_m_per_s": 1.06, "states_of_both_spins_at_fermi_level_per_eV_per_atom": 0.32, "electron_phonon_coupling_lambda": 0.44, "transport_electron_phonon_coupling": 0.46, "phonon_energy_below_which_half_of_the_transport_coupling_lies_meV": 8.7, "phonon_energy_below_which_half_of_the_resistivity_at_77K_lies_meV": 8.5}, "measured": ["Measured on Ag3Sn (Cu3Ti type (oP8), Pmmn): resistivity 12.5 μΩ cm."], "ground_state": {"method": "r²SCAN", "program": "dft", "energy_above_hull_meV_per_atom": 42, "magnetic_order": "none"}, "notes_on_the_results": {"notes": ["The density of states is averaged over much less than 0.1 eV, and a mean over that range differs from it.", "In μΩ cm, the resistivity is 1207 times the transport coupling, λ_tr, over the square of the plasma energy in eV, times 0.99 for how fully 300 K excites the phonons, and times 0.94 for the rest: the current favours the states that scatter least, and the bands change within kT of the Fermi level. The rise with temperature and the value at 77 K are by Ziman's formula, which at 77 K lay 10 to 80% above the full Boltzmann equation in our tests.", "The wire is a square one along a, the best of three directions at right angles, whose walls scatter every electron diffusely. Wires in other directions may differ: in our two tests on cubic metals, they gave up to 7% more in NiAl, and about twice as much in ReO₃.", "The mean free path isn't scaled to the converged plasma energy, and its convergence with the mesh for the Fermi surface wasn't checked. With an eighth of the points on the mesh for the Fermi surface, the resistivity comes out within 1%, and the wire's differs by under 1%. The full mesh's density of states is within 3% of the converged one. The phonons' own mesh wasn't refined. At q = (0.5, 0, 0.5) in the reciprocal axes of the cell that is given, where a distortion would double the primitive cell, the phonons are merely interpolated, so an instability there could be missed.", "The remaining notes are on the crystal's structure and ground state.", "Another structure of this formula, one built by analogy in space group Cmcm, lies 23 meV per atom below the crystal.", "Another structure of this formula, a measured one (COD 9011118) in space group Pmmn, lies 21 meV per atom below the crystal."]}, "run_times": {"this_property": ["r²SCAN single point (4 atoms, 128 k-points): 3 s on 4 vCPUs (Intel Xeon).", "r²SCAN relaxation (4 atoms, 600 k-points, 5 steps): 8 s on 4 vCPUs (Intel Xeon).", "r²SCAN relaxation (4 atoms, 3,200 k-points, 6 steps): 8 s on 16 vCPUs (Intel Xeon).", "r²SCAN DFPT electron–phonon coupling with its ground state, Boltzmann resistivity and Eliashberg equations (4 atoms, 432 k-points, 16-point q-mesh, 8,192-point fine k- and q-mesh): 67 min on 16 vCPUs (Intel Xeon).", "Together these used 18 vCPU-hours."]}}